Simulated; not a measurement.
{"formula": "HgGaSeCl", "space_group": "P3m1", "property": "effective masses", "method": {"name": "r²SCAN+rVV10 without spin–orbit coupling or phonons, as the bare bands' conductivity masses, averaged over each edge's carriers at 300 K", "program": "The DFT code and BoltzTraP2 26.3.1", "known_error": "In our tests against HSE06 with spin–orbit coupling, r²SCAN's mean masses were 8% off for the electrons of 12 semiconductors and 13% off for the holes of nine, which were mostly too light."}, "notes": ["A carrier's mass is the harmonic mean over directions.", "The distance to the next band is the least at one k-point, among the states within 0.1 eV of the edge.", "The remaining notes are on the crystal's structure and ground state.", "The gap in r²SCAN+rVV10 is typically 20 to 30% too narrow, by our tests."], "caution": "The crystal's structure or ground state is in some doubt; see the notes after the results.", "structure": {"cell": {"a": 3.746, "c": 9.124}, "sites": [["Hg", "1a", 0, 0, 0], ["Ga", "1b", "1/3", "2/3", 0.4563], ["Se", "1c", "2/3", "1/3", 0.3344], ["Cl", "1b", "1/3", "2/3", 0.6898]], "relaxed_in": "r²SCAN+rVV10", "starting_structure": "a calculated one from the Alexandria database"}, "values": {"electron_mass_mₑ": 0.21, "electron_masses_by_direction_mₑ": {"in the ab plane": 0.18, "along c": 0.34}, "electron_density_of_states_mass_mₑ": 0.22, "effective_density_of_conduction_states_at_300_K_per_cm3": 2.5e+18, "conduction_bottom_at": "A", "distance_to_the_next_conduction_band_eV": 2.42, "hole_mass_mₑ": 0.73, "hole_masses_by_direction_mₑ": {"in the ab plane": 0.59, "along c": 1.4}, "hole_density_of_states_mass_mₑ": 1.2, "effective_density_of_valence_states_at_300_K_per_cm3": 3.1e+19, "valence_top_at": "H", "distance_to_the_next_valence_band_eV": 2.15}, "ground_state": {"method": "r²SCAN+rVV10", "program": "dft", "energy_above_hull_meV_per_atom": 71, "magnetic_order": "none"}, "notes_on_the_results": {"notes": ["The remaining notes are on the crystal's structure and ground state.", "The crystal's relaxation moved far from the starting structure.", "The crystal's relaxation began in space group Cm with 4 atoms in the primitive cell, and ended within 0.03 Å of the higher symmetry of space group P3m1."]}, "run_times": {"this_property": ["r²SCAN+rVV10 single point with band energies, 6 runs (4 atoms, 72 k-points): from 7 s (bands at 1 k-point) to 35 s (bands at 320 k-points) on 4 vCPUs (Intel Xeon), summing to 2.2 min.", "BoltzTraP2, band interpolation and Boltzmann transport (4 atoms, 2 bands, 642 irreducible k-points): 8 s on 4 vCPUs (AMD EPYC).", "Together these used 9.3 vCPU-minutes."]}}